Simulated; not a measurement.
{"formula": "SrAl2Se2S2", "space_group": "Cccm", "property": "electric field gradients and quadrupole couplings", "method": {"name": "r²SCAN+rVV10", "program": "dft", "known_error": "In our tests on 74 crystals, 83 quadrupole couplings of various elements lay typically 10% from the measured ones, and within 25% four times in five, though small ones can be far off."}, "notes": ["The gradients are for atoms at rest. Vzz is the tensor's principal value of largest size. A coupling is the size of eQVzz/h, for the isotope's tabulated quadrupole moment Q (Stone, IAEA, INDC(NDS)-0833, 2021).", "The remaining notes are on the crystal's structure and ground state.", "The gap in r²SCAN+rVV10 is typically 20 to 30% too narrow, by our tests."], "values": {"sites": {"Sr": {"Vzz_1e21_V_per_m2": 3.18, "asymmetry": 0.33, "isotope": "87Sr", "quadrupole_coupling_size_MHz": 23.4, "highest_NQR_line_MHz": 3.87}, "Al": {"Vzz_1e21_V_per_m2": -1.15, "asymmetry": 0.29, "Vzz_axis": "at 26° to its shortest bond (to S)", "isotope": "27Al", "quadrupole_coupling_size_MHz": 4.08, "highest_NQR_line_MHz": 1.2}, "Se": {"Vzz_1e21_V_per_m2": -11.7, "asymmetry": 0.61}, "S": {"Vzz_1e21_V_per_m2": -4.75, "asymmetry": 0.69, "isotope": "33S", "quadrupole_coupling_size_MHz": 7.97, "highest_NQR_line_MHz": 4.29}}}, "structure": {"cell": {"a": 6.079, "b": 10.658, "c": 10.779}, "sites": [["Sr", "4a", 0, 0, 0.25], ["Al", "8l", 0.0076, 0.2616, 0], ["Se", "8k", 0.25, 0.25, 0.3322], ["S", "8l", 0.231, 0.0893, 0]], "relaxed_in": "r²SCAN+rVV10", "starting_structure": "a calculated one, made by putting other elements into a structure from the Materials Project or the Crystallography Open Database and relaxing it with the learned potential PET-OMat"}, "ground_state": {"method": "r²SCAN+rVV10", "program": "dft", "energy_above_hull_meV_per_atom": 11, "magnetic_order": "none"}, "notes_on_the_results": {"notes": ["By Löwdin's projections, Al's p orbital along the axis of Vzz holds 0.54 electrons, and the two across it 0.54 each on average. These counts move charge from anions to cations, so they compare only between sites with like neighbours, and to about 0.03 electron. In our tests an imbalance of under 0.2 electron followed the gradient poorly."]}, "run_times": {"this_property": ["r²SCAN+rVV10 single point with electric field gradients (14 atoms, 108 k-points): 18 s on 4 vCPUs (AMD EPYC).", "r²SCAN+rVV10 single point (14 atoms, 108 k-points): 26 s on 4 vCPUs (AMD EPYC).", "Together these used 2.9 vCPU-minutes."]}}